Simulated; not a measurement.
{"formula": "Fe4Ni3Pd", "space_group": "Pmma", "property": "plasma frequency and Fermi velocity", "method": {"name": "r²SCAN", "program": "The DFT code and BoltzTraP2 26.3.1", "known_error": "In our tests on 28 metals, its plasma frequencies missed the measured ones by 13% in the median and were mostly too high, most of all in the magnets Fe and FeSn, at 1.7 and 2.6 times the measured."}, "notes": ["BoltzTraP2 interpolated the bands from 3432 irreducible k-points. The sums over the Fermi surface are at 300 K, without spin–orbit coupling. The plasma frequency is Drude's, unscreened. All electrons are taken to have one mean free path λ, which isn't calculated. Correlations that make electrons heavier are left out.", "These are the figures of the magnetic order that is given, and can change much with that order.", "The remaining notes are on the crystal's structure and ground state.", "r²SCAN puts the magnetic metals Cr, Fe and Co too low in energy beside many of their compounds, so one that has been made can seem unstable, most of all where that element is among its competing phases.", "r²SCAN can give a metal moments that are too large, or that the real one lacks, and can choose the wrong order."], "structure": {"cell": {"a": 8.343, "b": 5.14, "c": 4.42}, "sites": [["Fe", "4g", 0, 0.2399, 0], ["Fe", "4k", 0.25, 0.2383, 0.3373], ["Ni", "2c", 0, 0, 0.5], ["Ni", "2e", 0.25, 0, 0.8342], ["Ni", "2f", 0.25, 0.5, 0.8556], ["Pd", "2d", 0, 0.5, 0.5]], "relaxed_in": "r²SCAN", "starting_structure": "a calculated one from the Alexandria database"}, "values": {"plasma_frequency_eV": 5.65, "rms_fermi_velocity_1e5_m_per_s": 4.91, "resistivity_times_mean_free_path_1e-16_ohm_m2": 10.2, "lowest_plasma_frequency_eV": 5.43, "highest_plasma_frequency_eV": 6.06, "resistivity_times_mean_free_path_along_best_axis_1e-16_ohm_m2": 8.12, "resistivity_times_mean_free_path_along_worst_axis_1e-16_ohm_m2": 12.4, "spin_polarisation_of_current_percent": 68}, "ground_state": {"method": "r²SCAN", "program": "dft", "energy_above_hull_meV_per_atom": 47, "magnetic_order": "ferromagnetic"}, "notes_on_the_results": {"notes": ["The plasma frequency is 6.06 eV along b, 5.43 along c and 5.43 along a, with a root mean square of 5.65.", "The resistivity times λ is 8.12 × 10⁻¹⁶ Ω m² along b, 11.1 along a and 12.4 along c, with a harmonic mean of 10.2.", "The mean plasma frequency is 5.17 eV for the majority spin and 2.27 eV for the minority spin, which add in squares. In these sums the two spins have 0.13 and 0.47 states per eV and atom, with root-mean-square velocities of 9.52 and 2.24 × 10⁵ m/s. With one relaxation time, the current's spin polarisation is 68%, in favour of the majority spin."]}, "run_times": {"this_property": ["r²SCAN single point with band energies, 33 runs (16 atoms, 448 k-points, spin-polarised): from 45 s (bands at 198 k-points) to 1.9 min (bands at 209 k-points) on 16 vCPUs, summing to 48 min.", "BoltzTraP2, band interpolation and Boltzmann transport, 4 runs (16 atoms, 21 bands): from 34 s (80 irreducible k-points) to 41 s (1,254 irreducible k-points) on 4 vCPUs (AMD EPYC), summing to 2.6 min.", "BoltzTraP2, band interpolation and Boltzmann transport (16 atoms, 21 bands, 3,432 irreducible k-points): 74 s on 32 vCPUs (Intel Xeon).", "Together these used 14 vCPU-hours."]}}